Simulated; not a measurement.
{"formula": "CuPt3O6", "space_group": "Cmmm", "property": "magnetocrystalline anisotropy and orbital moments", "method": {"name": "r²SCAN with spin–orbit coupling, by second variation with a local stand-in for r²SCAN's exchange–correlation kernel in the spins' response", "program": "dft", "known_error": "On 20 ferromagnetic metals in our tests, given their measured structures and orders, it had the measured easy direction for 15 and the anisotropy constant within a factor of two for 10, but another order can reverse its sign."}, "notes": ["These values belong to the calculated collinear order, which may well not be the real one, and another order would have others.", "The finest k-mesh has 3,456 points, with 72 empty bands and a smearing of 0.1 eV.", "An element's sites are numbered as they come in the structure.", "The remaining notes are on the crystal's structure and ground state.", "r²SCAN+U can choose the wrong magnetic order, or give one to a crystal that really has none."], "caution": "The crystal's structure or ground state is in some doubt; see the notes after the results.", "values": {"anisotropy_constant_MJ_per_m3": null}, "structure": {"cell": {"a": 7.158, "b": 9.975, "c": 3.132}, "sites": [["Cu", "2a", 0, 0, 0], ["Pt", "2b", 0.5, 0, 0], ["Pt", "4f", 0.25, 0.25, 0.5], ["O", "4j", 0, 0.1471, 0.5], ["O", "8p", 0.2072, 0.3715, 0]], "relaxed_in": "r²SCAN+U (U = 3 eV on Cu)", "starting_structure": "a calculated one from the Open Quantum Materials Database"}, "ground_state": {"method": "r²SCAN+U", "program": "dft", "energy_above_hull_meV_per_atom": 0, "magnetic_order": "ferromagnetic", "kind_of_order_is_decided_in_this_method": false}, "notes_on_the_results": {"notes": ["None of the figures below is given as a value, since it is an oxide or a halide that comes out as a metal, which is often false and then spoils the anisotropy.", "Spin–orbit coupling is added to the collinear state by second variation. In r²SCAN the spin moments within atomic spheres are Cu 0.58, O1 0.13 μB. This calculation leaves out the U, so its moments and gap differ from the ground state's. The net spin moment gives μ₀M = 0.09 T.", "The easiest direction comes out as b. Spins along c cost 0.064 meV per magnetic atom more, and along a, the hardest, 0.489. The barrier between the first two is K = 0.092 MJ/m³, to within about 0.034 from the k-points and their smearing.", "Orbital moments within atomic spheres, in second variation, with the spins along b and then along c, and positive where parallel to the atom's spin: Cu 0.021 and 0.027; O1 0.004 and 0.002 μB.", "The remaining notes are on the crystal's structure and ground state.", "The magnetic order is undecided, since the lowest states are too close to rank with confidence.", "The crystal comes out as a metal with its U, which suits insulators: a U favours moments, and an order of charges or orbitals that would open a gap can be missed."]}, "run_times": {"this_property": ["r²SCAN single point with force-theorem magnetic anisotropy, 2 runs (10 atoms, 432 k-points, spin-polarised): 39 s and 1.7 min (3,456-point k-mesh for the non-self-consistent bands) on 16 vCPUs (AMD EPYC).", "pymatgen, Ewald sums of magnetic dipoles: 1 s on 4 vCPUs (AMD EPYC).", "Together these used 38 vCPU-minutes."]}}